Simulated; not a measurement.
{"formula": "Sr3Pt2Si2", "space_group": "Immm", "property": "orbital make-up of the electronic states", "method": {"name": "r²SCAN, with Löwdin's projections of the states", "program": "our DFT code", "known_error": "In our tests on 61 crystals, our DFT code and VASP agreed within 0.05 eV on a centre and 1 point on a share nine times in ten, but another choice of orbitals often changes a share by 10 to 60% of itself, and typically moves a centre by 0.1 eV, or by 0.3 for an early metal's d and 0.7 for a metal's p."}, "notes": ["Our DFT code projects the states on free atoms' orbitals, made orthogonal by Löwdin's method, and our own script averages over energy, so counts and shares are approximate.", "A shell's centre is the mean energy of the middle 80% of its filled states, over all its element's atoms, and its marks are the means around their 10% and 90% points. Its count includes its share of the bonds, so a formally empty shell has one too.", "Energies are from the Fermi level, and states are counted down to −12 eV, or −17 for Si 3p. A shell may have gaps between its marks, so its centre is a mean and needn't be a level. Weight in a distant band can pull a mark far out, and the centre too.", "Densities of states are of both spins, and are converged to about 5%, except beside narrow peaks and in dips. Those at the Fermi level are averaged over about 0.1 eV, so beside a steep edge they take in its tail.", "The rest of the states lies in shells that aren't named, such as most elements' outer s, or in no orbital, as between the atoms. Most metals' empty p shells aren't projected on, so their neighbours' counts and shares take in part of that weight.", "The empty d shell of Sr is projected on for the shares, and not for the counts.", "The d shell of Sr is wide enough to take in part of the neighbours' states, so its weight at the Fermi level can be too high.", "These states are calculated without spin–orbit coupling, which would split Pt 5d."], "values": {"filled_shells": {"Pt 5d": {"electrons_per_atom": 9.3, "centre_eV": -3.43, "lower_mark_eV": -4.6, "upper_mark_eV": -2.3}, "Si 3p": {"electrons_per_atom": 3.3, "centre_eV": -3.12, "lower_mark_eV": -5.9, "upper_mark_eV": -0.5}}, "states_at_the_fermi_level_per_eV_per_atom": 0.65, "mean_states_per_eV_per_atom_in_ranges_from_the_fermi_level": {"−1.5 to 0 eV": 0.48, "−0.3 to 0 eV": 0.44, "0 to 0.3 eV": 0.64, "0 to 1.5 eV": 0.59}, "shares_at_the_fermi_level_percent": {"Sr 4d": 40, "Si 3p": 30, "Pt 5d": 10, "the rest": 20}, "states_at_the_fermi_level_per_eV_per_atom_of_its_element": {"Sr 4d": 0.6, "Pt 5d": 0.22, "Si 3p": 0.69}}, "structure": {"cell": {"a": 4.18, "b": 4.741, "c": 18.239}, "sites": [["Sr", "2a", 0, 0, 0], ["Sr", "4j", 0.5, 0, 0.1862], ["Pt", "4j", 0.5, 0, 0.3719], ["Si", "4i", 0, 0, 0.4332]], "relaxed_in": "r²SCAN", "starting_structure": "a calculated one from the Alexandria database"}, "ground_state": {"method": "r²SCAN", "program": "our DFT code", "energy_above_hull_meV_per_atom": 115, "magnetic_order": "none"}, "notes_on_the_results": {"notes": ["Within 1.5 eV of the Fermi level the density of states, per eV and atom and averaged over about 0.1 eV, is highest (0.69) at +0.05 eV. Within 1.5 eV of the Fermi level it is lowest (0.37) at the lower end of that range."]}, "run_times": {"this_property": ["Our DFT code, r²SCAN single point with density of states, 2 runs (7 atoms, 9×9×9 k-mesh, 16×16×16 k-mesh for the density of states): 50 to 54 s each on 16 vCPUs (Intel Xeon).", "Of these, the runs added for the analysis of the shells (methods run: r²SCAN) used 14 vCPU-minutes.", "Of these, the runs added for the analysis of the Fermi level (methods run: r²SCAN) used 13 vCPU-minutes.", "A calculation may also rest on runs that weren't added for it."]}}